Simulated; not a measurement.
{"formula": "Rb3Ce2ScTe6", "space_group": "C2/m", "property": "magnetic ground state among collinear orders", "method": {"name": "r²SCAN+rVV10", "program": "dft", "known_error": "On compounds of Ce, Yb and the actinides in our tests, it told rightly whether a magnet has a net moment or is an antiferromagnet in 29 of 41, and gave moments to 30 of 43 that have no magnetic order. Its competing phases and elements may have used any of our builds. Put on one zero, their energies agreed within 0.13 meV per atom in nine of ten, but about one magnetic run in fifty ended in another state."}, "notes": ["The moments are spins alone, and a site's is that within a sphere whose radius is about 0.4 of its atom's shortest bond.", "The values with spin–orbit coupling rest on a further run, with no atom moved and the spins started along c. All the others leave it out. A small change in Ce's spin doesn't show that the coupling matters little.", "r²SCAN leaves the 4f electron of trivalent Ce at the Fermi level, which can make an insulator a metal. A partly filled 4f shell has several states in r²SCAN, and a calculation can end in one that is up to 0.1 eV per atom above the lowest.", "The moment on Ce is the spin alone, without the orbital moment, which opposes the spin and is usually larger."], "caution": "Some of these results are doubtful; see the notes after them.", "structure": {"cell": {"a": 7.887, "b": 13.661, "c": 8.81, "beta": 107.42}, "sites": [["Rb", "2a", 0, 0, 0], ["Rb", "4g", 0, 0.3272, 0], ["Ce", "4h", 0, 0.1659, 0.5], ["Sc", "2d", 0, 0.5, 0.5], ["Te", "4i", 0.2548, 0, 0.7038], ["Te", "8j", 0.2237, 0.3431, 0.7011]], "relaxed_in": "r²SCAN+rVV10", "starting_structure": "a calculated one from the Alexandria database"}, "values": {"magnetic_order": "antiferromagnetic", "kind_of_order_is_decided_in_this_method": true, "net_moment_μB_per_formula_unit": 0.0, "site_moments_μB": {"Ce": [1.05, -1.05]}, "with_spin_orbit": {"sizes_of_spin_moments_μB": {"Ce": 1.04}}, "without_it_on_the_same_k_points": {"sizes_of_spin_moments_μB": {"Ce": 1.05}}, "list_of_orders": [{"order": "the ground state's order (spins opposed in all of the Ce–Ce pairs at 4.53 Å, all at 4.56 Å and none at 8.81 Å)", "energy_meV_per_magnetic_atom": -1.1}, {"order": "spins opposed in all of the Ce–Ce pairs at 4.53 Å, all at 4.56 Å and all at 8.81 Å", "energy_meV_per_magnetic_atom": -1.1}, {"order": "spins opposed in none of the Ce–Ce pairs at 4.53 Å, all at 4.56 Å and all at 8.81 Å", "energy_meV_per_magnetic_atom": -0.5}, {"order": "spins opposed in none of the Ce–Ce pairs at 4.53 Å, all at 4.56 Å and none at 8.81 Å", "energy_meV_per_magnetic_atom": -0.5}, {"order": "parallel spins", "energy_meV_per_magnetic_atom": 0}]}, "ground_state": {"method": "r²SCAN+rVV10", "program": "dft", "energy_above_hull_meV_per_atom": 15}, "notes_on_the_results": {"notes": ["By their coarse meshes of k-points, the list's energies can be several meV off.", "Spins are opposed in all of the Ce–Ce pairs at 4.53 Å and in all at 4.56 Å. The spins form alternating (010) layers, 2.3 to 4.5 Å apart.", "This is the lowest state found from 13 collinear starts. The list's distances and energies, per Ce, are from rougher runs with fewer k-points, on the structure relaxed from parallel spins. With the full k-points, and relaxed only where that promised a gain, this state lies 1.0 meV per Ce below parallel spins. Relaxing this order promised next to no gain, so its structure is the one to which the parallel start relaxed. The list leaves out further states, from −0.4 up.", "Beside the open 4f shell of trivalent Ce, the gap in r²SCAN+rVV10 usually opens at the 4f levels, and one of this size was typically a third of HSE06's in our tests."]}}